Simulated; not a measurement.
{"formula": "Ba4O3", "space_group": "P-43m", "property": "point defect", "of": {"defect": "N on O's site"}, "method": {"name": "HSE06 supercell at one k-point, with the atoms held where r²SCAN+rVV10 left them after a search in PBEsol, and corrected for its size", "program": "VASP 6.6.1, with our DFT code for the band gap and the permittivities, our DFT code for the step to the valence-band top, and pydefect 0.10.1 for the correction", "known_error": "Only two deep acceptors' levels were checked, which were 0.06 and 0.13 eV deeper than measured. Any check of this hybrid's levels against measurement, here or in the notes, used r²SCAN's step from the supercell's highest filled level to the valence-band top. None was repeated with the hybrid's own step, which is used here. That step is calculated in our DFT code, and is taken to be the same in VASP."}, "notes": ["Only the nearest neighbours are listed, so longer bonds may be left out.", "A shallow level's depth isn't the hybrid's own, since the model takes its mass and permittivity from the study in r²SCAN."], "caution": "Some of these results are doubtful; see the notes after them.", "structure": {"cell": {"a": 6.029}, "sites": [["Ba", "4e", 0.2673, 0.2673, 0.2673], ["O", "3c", 0, 0.5, 0.5]], "relaxed_in": "r²SCAN+rVV10", "starting_structure": "a calculated one from the Alexandria database"}, "values": {"host_band_gap_eV": 0.45, "stable_charges": [0, -1], "transition_levels": [{"charges": "0/-1", "above_valence_band_eV": 0.02, "below_conduction_band_eV": 0.43, "kind": "shallow acceptor"}]}, "ground_state": {"method": "r²SCAN+rVV10", "program": "our DFT code", "energy_above_hull_meV_per_atom": 123, "magnetic_order": "none"}, "notes_on_the_results": {"notes": ["Charges from +1 to −1 were calculated, in a supercell of 56 atoms whose images lie 12.1 Å apart. There, at one mean-value k-point, away from Γ, VASP relaxed ten defect structures with PBEsol, and then, with r²SCAN+rVV10, the best at each charge that the defect held. A relaxation stops, often at its first step in the second functional, once it is predicted to gain under 4 meV more in the first or 8 meV in the second, and that gain is counted. One that runs out of steps may have up to 50 meV left. The size correction (after Kumagai and Oba) uses a static permittivity of 18.0, from our DFT code's perturbation theory with r²SCAN. That functional gives this crystal a direct gap of only 0.55 eV, so the permittivity is a rough one, from a coarse k-mesh that avoids the points of high symmetry.", "VASP then ran HSE06 on two of the defect's structures and on the perfect cell, with the atoms held. Those are the states that were stable in r²SCAN or might become so, and the hybrid hasn't tested any other charge. The valence-band top is the perfect cell's highest level, moved by HSE06's own step from its k-point to the true top, and the gap of 0.5 eV is HSE06's by our DFT code. The step from the perfect cell's highest filled level to the valence-band top is 0.28 eV, by two HSE06 runs in our DFT code on r²SCAN+rVV10's structures: the perfect supercell at its one k-point, and the crystal's own cell on a k-mesh. Having only one k-point shifts that level, usually downwards through the exact exchange, and counting the step from it cancels that error.", "As the Fermi level rises through the gap, the defect's charge goes from 0 to −1. (0/−1) is shallow: no deeper state of its hole was found, and a hydrogen-like model with a calculated band mass of 0.54 free-electron masses binds it by roughly 0.023 eV. No positive state was found to be stable in the gap.", "Counting from the valence-band top, the study from r²SCAN+rVV10's energies, in the same gap, has (0/−1) shallow, about 0.023 eV from the valence-band top by a hydrogen-like model. That study's figures are by VASP.", "At a charge of −1, it has 4 Ba at 2.57 Å, where O had 4 Ba at 2.56 Å.", "The remaining notes are on the crystal's structure and ground state.", "Another structure of this formula, one from Alexandria in space group R-3m, lies 79 meV per atom below the crystal.", "In r²SCAN+rVV10, a gap as narrow as this crystal's is often half the real one, or less."]}, "run_times": {"this_property": ["Our DFT code, r²SCAN single point, 2 runs (7 atoms): 7 s (54 k-points) and 9 s (256 k-points) on 4 vCPUs (AMD EPYC).", "Our DFT code, r²SCAN single point with band energies, 3 runs (7 atoms, 5×5×5 k-mesh): from 8 s (bands at 10 k-points) to 16 s (bands at 28 k-points) on 4 vCPUs (AMD EPYC), summing to 38 s.", "Our DFT code, HSE06 single point with band energies (7 atoms, 5×5×5 k-mesh, bands at 3 k-points): 62 s on 16 vCPUs (Intel Xeon).", "Our DFT code, r²SCAN single point with band energies (7 atoms, 5×5×5 k-mesh, bands at 4 k-points): 5 s on 4 vCPUs (Intel Xeon).", "Our DFT code, r²SCAN DFPT permittivity and Born charges with their ground state (7 atoms, 54 k-points): 60 s on 4 vCPUs (Intel Xeon).", "Our DFT code, r²SCAN DFPT Γ-point phonons with their ground state (7 atoms, 54 k-points): 5.2 min on 4 vCPUs (Intel Xeon).", "pydefect, finite-size charge corrections, 10 runs: 2 to 3 s each on 4 vCPUs, summing to 22 s.", "Our DFT code, HSE06 single point of the perfect supercell for the step to the valence-band top (56 atoms, 1 k-point): 43 s on 16 vCPUs (Intel Xeon).", "Our DFT code, HSE06 single point with band edges for the step to the valence-band top (7 atoms, 64 k-points): 52 s on 16 vCPUs (Intel Xeon).", "Its runs, timed or not, include those on the perfect crystal, and the semilocal search for the defect's structures."]}}